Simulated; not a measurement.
{"formula": "Ba4Mn3ScO12", "space_group": "R-3m", "property": "electric field gradients and quadrupole couplings", "method": {"name": "r²SCAN+U (U = 1.7 eV on Mn)", "program": "dft", "known_error": "In our tests on 74 crystals, none a known magnet or with a U, 83 quadrupole couplings lay typically 10% from the measured ones, but small ones can be far off, and in four salts with nearly degenerate d orbitals Fe's Mössbauer splittings were mostly 1.6 to 3 times too large."}, "notes": ["The gradients are for atoms at rest. Vzz is the tensor's principal value of largest size. A coupling is the size of eQVzz/h, for the isotope's tabulated quadrupole moment Q (Stone, IAEA, INDC(NDS)-0833, 2021). A site's number counts its element's sites in the structure's order.", "The remaining notes are on the crystal's structure and ground state.", "r²SCAN+U can choose the wrong magnetic order, or give one to a crystal that really has none."], "caution": "The crystal's structure or ground state is in some doubt; see the notes after the results.", "values": {"sites": {"Ba1": {"Vzz_1e21_V_per_m2": 3.47, "asymmetry": 0.15, "isotope": "137Ba", "quadrupole_coupling_size_MHz": 19.8, "highest_NQR_line_MHz": 9.95}, "Ba2": {"Vzz_1e21_V_per_m2": 6.27, "asymmetry": 0.1, "isotope": "137Ba", "quadrupole_coupling_size_MHz": 35.8, "highest_NQR_line_MHz": 17.9}, "Mn1": {"Vzz_1e21_V_per_m2": -1.82, "asymmetry": 0.17, "isotope": "55Mn", "quadrupole_coupling_size_MHz": 14.5, "highest_NQR_line_MHz": 4.32}, "Mn2": {"Vzz_1e21_V_per_m2": -1.7, "asymmetry": 0.23, "isotope": "55Mn", "quadrupole_coupling_size_MHz": 13.5, "highest_NQR_line_MHz": 4.02}, "Sc": {"Vzz_1e21_V_per_m2": 1.09, "asymmetry": 0.58, "Vzz_axis": "along c", "isotope": "45Sc", "quadrupole_coupling_size_MHz": 5.77, "highest_NQR_line_MHz": 1.19}, "O1": {"Vzz_1e21_V_per_m2": -7.12, "asymmetry": 0.26, "isotope": "17O", "quadrupole_coupling_size_MHz": 4.41, "highest_NQR_line_MHz": 1.31}, "O2": {"Vzz_1e21_V_per_m2": 6.49, "asymmetry": 0.0, "isotope": "17O", "quadrupole_coupling_size_MHz": 4.02, "highest_NQR_line_MHz": 1.21}}}, "structure": {"cell": {"a": 5.736, "c": 27.969}, "sites": [["Ba", "6c", 0, 0, 0.2138], ["Ba", "6c", 0, 0, 0.3713], ["Mn", "3a", 0, 0, 0], ["Mn", "6c", 0, 0, 0.0903], ["Sc", "3b", 0, 0, 0.5], ["O", "18h", 0.1467, 0.8533, 0.9568], ["O", "18h", 0.1592, 0.8408, 0.1246]], "relaxed_in": "r²SCAN+U (U = 1.7 eV on Mn)", "starting_structure": "a guess, made by putting other elements into another crystal's structure, and relaxing or resizing it with learned potentials"}, "ground_state": {"method": "r²SCAN+U", "program": "dft", "energy_above_hull_meV_per_atom": 0, "magnetic_order": "antiferromagnetic", "kind_of_order_is_decided_in_this_method": false}, "notes_on_the_results": {"notes": ["At Ba1, Ba2, Mn1, Mn2, O1 and O2, a coarser mesh of k-points may change the gradient by up to a quarter, or by 0.04 × 10²¹ V/m² where it is small.", "The gradients are those of the magnetic state, whose order, uneven filling of the orbitals or slight distortion can give a site a gradient or an asymmetry that the structure's symmetry forbids. Where it makes a site's atoms differ, the largest is given. Vzz runs from −7.12 to −6.59 at O1 and from −5.61 to +6.49 at O2. An NQR line leaves out the hyperfine field of that order, which would split it.", "The remaining notes are on the crystal's structure and ground state.", "The magnetic order is undecided, since the lowest states are too close to rank with confidence.", "In its magnetic order, a distortion strains the crystal by up to 0.7% and shifts atoms by up to 0.02 Å, which is averaged out in the structure that is given.", "The electrons with a U may settle in several states, and this is the lowest that a search found in this cell.", "The ground state's Fermi level lies less than 0.1 eV below a gap of about 2.6 eV, with 2 holes between them for every 40 atoms. A functional without exact exchange, or a high symmetry, can spread out a carrier that the real crystal traps.", "The crystal comes out as a metal with its U, which suits insulators: a U favours moments, and an order of charges or orbitals that would open a gap can be missed."]}, "run_times": {"this_property": ["r²SCAN+U single point with electric field gradients, 2 runs (40 atoms, spin-polarised): 88 s (120 k-points) and 2.3 min (210 k-points) on 16 vCPUs (AMD EPYC)."]}}